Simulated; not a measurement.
{"formula": "Al8SbAs7", "space_group": "F-43m", "property": "Raman spectrum", "method": {"name": "harmonic modes at Γ, from force constants, Born charges and Raman tensors by perturbation theory in r²SCAN, with Placzek's formula for a powder's areas at 532 nm and 300 K, off resonance", "program": "The DFT code, with our own scripts for the modes, their symmetries and their areas", "known_error": "In our tests on 40 insulators, half of 110 measured Raman lines were met within 1.4%, and nine in ten within 7%; the line of largest area was the one that is measured strongest in 8 of 10 crystals (whose spectra we took from memory), and no efficiency was set against a measured one."}, "notes": ["Strongest means of largest area. Widths aren't calculated, and a narrow line may stand taller.", "Only a few kinds of bond are examined in naming a mode's motion, so it may also stretch others.", "Polar modes are given at their transverse frequencies, with only the Raman area that is scattered within about 15 cm⁻¹ of those. Their longitudinal and oblique waves scatter at other frequencies, and are left out of the lines, the total and the shares.", "The values leave out spin–orbit coupling.", "The remaining notes are on the crystal's structure and ground state.", "The gap in r²SCAN is typically 20 to 30% too narrow, by our tests.", "With spin–orbit coupling a gap in r²SCAN is usually too narrow, so it needn't be nearer the real one than the gap without."], "caution": "Some of these results are doubtful; see the notes after them.", "structure": {"cell": {"a": 11.485}, "sites": [["Al", "16e", 0.13, 0.13, 0.13], ["Al", "16e", 0.6246, 0.6246, 0.6246], ["Sb", "4a", 0, 0, 0], ["As", "4b", 0.5, 0.5, 0.5], ["As", "24g", 0.5004, 0.25, 0.25]], "relaxed_in": "r²SCAN", "starting_structure": "an ordered model of a disordered alloy, made by putting other elements into a structure from the Materials Project or the Crystallography Open Database and relaxing it with the learned potential PET-OMat"}, "values": {"lines_allowed_by_symmetry": 14, "strongest_line_cm-1": 352, "strongest_line_percent_of_area": 51, "strongest_line_efficiency_1e-9_per_cm_per_sr": 470, "total_efficiency_1e-9_per_cm_per_sr": 920, "lines": [{"frequency_cm-1": 68, "symmetry": "T2", "area_percent_of_strongest": "<1", "kinetic_energy_and_motion": "Sb 46%, As 34%, Al 20%"}, {"frequency_cm-1": 76, "symmetry": "E", "area_percent_of_strongest": 1, "kinetic_energy_and_motion": "As 74%, Al 26%"}, {"frequency_cm-1": 102, "symmetry": "T2", "area_percent_of_strongest": "<1", "kinetic_energy_and_motion": "As 66%, Al 25%"}, {"frequency_cm-1": 203, "symmetry": "T2", "area_percent_of_strongest": "<1", "kinetic_energy_and_motion": "As 81%, Sb 17%"}, {"frequency_cm-1": 210, "symmetry": "T2", "area_percent_of_strongest": "<1", "kinetic_energy_and_motion": "As 98%"}, {"frequency_cm-1": 213, "symmetry": "A1", "area_percent_of_strongest": 7, "kinetic_energy_and_motion": "As 99%"}, {"frequency_cm-1": 321, "symmetry": "T2", "area_percent_of_strongest": 3, "kinetic_energy_and_motion": "Al 76%, As 22%; stretches Al–As"}, {"frequency_cm-1": 336, "symmetry": "E", "area_percent_of_strongest": "<1", "kinetic_energy_and_motion": "Al 75%, As 25%; stretches Al–As"}, {"frequency_cm-1": 339, "symmetry": "T2", "area_percent_of_strongest": 30, "kinetic_energy_and_motion": "Al 78%, As 20%; stretches Al–As"}, {"frequency_cm-1": 352, "symmetry": "T2", "area_percent_of_strongest": 100, "kinetic_energy_and_motion": "Al 78%"}, {"frequency_cm-1": 365, "symmetry": "T2", "area_percent_of_strongest": 10, "kinetic_energy_and_motion": "Al 95%; stretches Al–As"}, {"frequency_cm-1": 366, "symmetry": "A1", "area_percent_of_strongest": 8, "kinetic_energy_and_motion": "Al 99%; stretches Al–As"}, {"frequency_cm-1": 383, "symmetry": "E", "area_percent_of_strongest": 4, "kinetic_energy_and_motion": "Al 99%; stretches Al–As"}, {"frequency_cm-1": 394, "symmetry": "A1", "area_percent_of_strongest": 33, "kinetic_energy_and_motion": "Al 100%; stretches Al–Sb and Al–As"}], "optical_modes_by_where_symmetry_allows_them": {"Raman": "3A1 + 3E", "Raman and infrared": "8T2", "neither Raman nor infrared": "4T1"}, "mean_electronic_permittivity": 8.53}, "ground_state": {"method": "r²SCAN", "program": "dft", "energy_above_hull_meV_per_atom": 20, "magnetic_order": "none"}, "notes_on_the_results": {"notes": ["With a least direct gap of only 1.38 eV in r²SCAN, the Raman strengths are rough, and in our test a gap of 1.2 eV gave ZnO the wrong strongest line. They grow fast as a gap narrows, so any error in the gap shows in them, and a laser of 2.33 eV that is near the real gap, or above it, gives other strengths, by resonance.", "A separate calculation of its harmonic spectrum, by frozen waves, found no imaginary mode at its own wavevectors."]}, "run_times": {"this_property": ["r²SCAN DFPT Γ-point phonons, permittivity and Born charges with their ground state (16 atoms, 4×4×4 k-mesh, further k-points of its own for the field's response): 36 s on 16 vCPUs (AMD EPYC).", "r²SCAN DFPT Raman tensors and χ⁽²⁾ with their ground state (16 atoms, 3×3×3 k-mesh, 5×5×5 k-mesh for the density and further k-points of its own for the field's response): 2.3 min on 16 vCPUs (AMD EPYC).", "Together these used 46 vCPU-minutes."]}}